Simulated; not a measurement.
{"series": "Core levels after adsorption of ammonia and the primary amines, RNH2, on bare α-Al₂O₃(0001)", "what_changes": "the group R", "about": "These values are gathered from the members' own records, and the series may have further members that aren't given here. A pair of members is compared in the methods that have both. The methods disagree on it if two put it in opposite orders, each by more than any stated margin, and it's otherwise too close to tell if one is within that margin. Signs are counted likewise. A percentage is null where the mean size is within the margin. Agreement between methods doesn't show that they're right.", "quantities": [{"quantity": "N 1s binding energy from the clean face's vacuum level, in eV", "methods_and_checks": ["Plane-wave PAW DFT in VASP 6.6.1, as the difference of total energies with and without a core hole, corrected on a surface for the hole's periodic images. Each functional takes the same structure, which r²SCAN+rVV10 in our DFT code relaxed, mostly from a learned potential's proposal. Each element's binding energies are tied to one measured line, so the functionals' agreement on their size shows little, and it's their changes between members that test them. The runs have a frozen core, and on our test molecules r²SCAN's 2p shifts of Al, Si, P and S were on average 6 to 7% larger than all-electron PySCF's, by up to 0.6 eV, and some metals' were off by as large a share or more. A small shift whose initial- and final-state parts nearly cancel can be off by a larger one. A member with unlike atoms of an element gives the sort that its note names. Unless the quantity names an element, that atom can be of another element from one member to the next, as the one that binds comes first. Outside metals each face has its own zero, its vacuum level, so a change of binding energy between faces includes that of their potentials, and spectra wouldn't show it as it stands. Members can differ in their site and coverage, and their own records have the known errors."], "members": [{"member": "NH3", "note": "1s of N in NH3, bonded to 3 H, and to Al of the surface", "r²SCAN": 407.36, "HSE06": 407.39, "PBEsol": 407.28}, {"member": "MeNH2", "note": "1s of N in MeNH2, bonded to 2 H and C, and to Al of the surface", "r²SCAN": 406.77, "HSE06": 406.81, "PBEsol": 406.77}, {"member": "aniline", "note": "1s of N in aniline, bonded to 2 H and C, and to Al of the surface", "r²SCAN": 406.99, "HSE06": 407.03, "PBEsol": 406.95}], "agreement": {"margin": 0.1, "all methods": {"on_each_member's_sign": {"agree": 3, "disagree": 0}, "on_each_pair's_order": {"agree": 3, "disagree": 0}}, "HSE06 against r²SCAN": {"on_each_member's_sign": {"agree": 3, "disagree": 0}, "on_each_pair's_order": {"agree": 3, "disagree": 0}, "mean_difference": 0.0367, "mean_absolute_difference_as_percent_of_the_mean_size": 0.0, "mean_absolute_difference_in_changes_between_members_as_percent_of_their_mean_size": 1.7}, "PBEsol against r²SCAN": {"on_each_member's_sign": {"agree": 3, "disagree": 0}, "on_each_pair's_order": {"agree": 3, "disagree": 0}, "mean_difference": -0.04, "mean_absolute_difference_as_percent_of_the_mean_size": 0.0, "mean_absolute_difference_in_changes_between_members_as_percent_of_their_mean_size": 13.6}}}, {"quantity": "shift of the named atom's line from the free molecule's, in eV", "methods_and_checks": ["Plane-wave PAW DFT in VASP 6.6.1, as the difference of total energies with and without a core hole, corrected on a surface for the hole's periodic images. Each functional takes the same structure, which r²SCAN+rVV10 in our DFT code relaxed, mostly from a learned potential's proposal. Each element's binding energies are tied to one measured line, so the functionals' agreement on their size shows little, and it's their changes between members that test them. The runs have a frozen core, and on our test molecules r²SCAN's 2p shifts of Al, Si, P and S were on average 6 to 7% larger than all-electron PySCF's, by up to 0.6 eV, and some metals' were off by as large a share or more. A small shift whose initial- and final-state parts nearly cancel can be off by a larger one. A member with unlike atoms of an element gives the sort that its note names. Unless the quantity names an element, that atom can be of another element from one member to the next, as the one that binds comes first. Outside metals each face has its own zero, its vacuum level, so a change of binding energy between faces includes that of their potentials, and spectra wouldn't show it as it stands. Members can differ in their site and coverage, and their own records have the known errors."], "members": [{"member": "NH3", "note": "1s of N in NH3, bonded to 3 H, and to Al of the surface; counted from free NH3's N bonded to 3 H", "r²SCAN": 1.84, "HSE06": 1.87, "PBEsol": 1.76}, {"member": "MeNH2", "note": "1s of N in MeNH2, bonded to 2 H and C, and to Al of the surface; counted from free MeNH2's N bonded to 2 H and C", "r²SCAN": 1.67, "HSE06": 1.69, "PBEsol": 1.63}, {"member": "aniline", "note": "1s of N in aniline, bonded to 2 H and C, and to Al of the surface; counted from free aniline's N bonded to 2 H and C", "r²SCAN": 1.7, "HSE06": 1.75, "PBEsol": 1.64}], "agreement": {"margin": 0.1, "all methods": {"on_each_member's_sign": {"agree": 3, "disagree": 0}, "on_each_pair's_order": {"agree": 2, "disagree": 0, "too_close_to_tell": 1}}, "HSE06 against r²SCAN": {"on_each_member's_sign": {"agree": 3, "disagree": 0}, "on_each_pair's_order": {"agree": 2, "disagree": 0, "too_close_to_tell": 1}, "mean_difference": 0.0333, "mean_absolute_difference_as_percent_of_the_mean_size": 1.9, "mean_absolute_difference_in_changes_between_members_as_percent_of_their_mean_size": 17.6}, "PBEsol against r²SCAN": {"on_each_member's_sign": {"agree": 3, "disagree": 0}, "on_each_pair's_order": {"agree": 2, "disagree": 0, "too_close_to_tell": 1}, "mean_difference": -0.06, "mean_absolute_difference_as_percent_of_the_mean_size": 3.5, "mean_absolute_difference_in_changes_between_members_as_percent_of_their_mean_size": 23.5}}}, {"quantity": "shift from the substrate's own line, of a surface atom that the species has changed, in eV", "methods_and_checks": ["Plane-wave PAW DFT in VASP 6.6.1, as the difference of total energies with and without a core hole, corrected on a surface for the hole's periodic images. Each functional takes the same structure, which r²SCAN+rVV10 in our DFT code relaxed, mostly from a learned potential's proposal. Each element's binding energies are tied to one measured line, so the functionals' agreement on their size shows little, and it's their changes between members that test them. The runs have a frozen core, and on our test molecules r²SCAN's 2p shifts of Al, Si, P and S were on average 6 to 7% larger than all-electron PySCF's, by up to 0.6 eV, and some metals' were off by as large a share or more. A small shift whose initial- and final-state parts nearly cancel can be off by a larger one. A member with unlike atoms of an element gives the sort that its note names. Unless the quantity names an element, that atom can be of another element from one member to the next, as the one that binds comes first. Outside metals each face has its own zero, its vacuum level, so a change of binding energy between faces includes that of their potentials, and spectra wouldn't show it as it stands. Members can differ in their site and coverage, and their own records have the known errors."], "members": [{"member": "NH3", "note": "2p3/2 of surface Al bonded to 3 O, and to N of the species", "r²SCAN": -0.26, "HSE06": -0.21, "PBEsol": -0.14}, {"member": "MeNH2", "note": "2p3/2 of surface Al bonded to 3 O, and to N of the species", "r²SCAN": -0.4, "HSE06": -0.35, "PBEsol": -0.28}, {"member": "aniline", "note": "2p3/2 of surface Al bonded to 3 O, and to N of the species", "r²SCAN": -0.26, "HSE06": -0.21, "PBEsol": -0.15}], "agreement": {"margin": 0.1, "all methods": {"on_each_member's_sign": {"agree": 3, "disagree": 0}, "on_each_pair's_order": {"agree": 2, "disagree": 0, "too_close_to_tell": 1}}, "HSE06 against r²SCAN": {"on_each_member's_sign": {"agree": 3, "disagree": 0}, "on_each_pair's_order": {"agree": 2, "disagree": 0, "too_close_to_tell": 1}, "mean_difference": 0.05, "mean_absolute_difference_as_percent_of_the_mean_size": 16.3, "mean_absolute_difference_in_changes_between_members_as_percent_of_their_mean_size": null}, "PBEsol against r²SCAN": {"on_each_member's_sign": {"agree": 3, "disagree": 0}, "on_each_pair's_order": {"agree": 2, "disagree": 0, "too_close_to_tell": 1}, "mean_difference": 0.117, "mean_absolute_difference_as_percent_of_the_mean_size": 38.0, "mean_absolute_difference_in_changes_between_members_as_percent_of_their_mean_size": null}}}, {"quantity": "C 1s binding energy from the clean face's vacuum level, in eV", "methods_and_checks": ["Plane-wave PAW DFT in VASP 6.6.1, as the difference of total energies with and without a core hole, corrected on a surface for the hole's periodic images. Each functional takes the same structure, which r²SCAN+rVV10 in our DFT code relaxed, mostly from a learned potential's proposal. Each element's binding energies are tied to one measured line, so the functionals' agreement on their size shows little, and it's their changes between members that test them. The runs have a frozen core, and on our test molecules r²SCAN's 2p shifts of Al, Si, P and S were on average 6 to 7% larger than all-electron PySCF's, by up to 0.6 eV, and some metals' were off by as large a share or more. A small shift whose initial- and final-state parts nearly cancel can be off by a larger one. A member with unlike atoms of an element gives the sort that its note names. Unless the quantity names an element, that atom can be of another element from one member to the next, as the one that binds comes first. Outside metals each face has its own zero, its vacuum level, so a change of binding energy between faces includes that of their potentials, and spectra wouldn't show it as it stands. Members can differ in their site and coverage, and their own records have the known errors."], "members": [{"member": "MeNH2", "note": "1s of C in MeNH2, bonded to 3 H and N", "r²SCAN": 292.05, "HSE06": 292.07, "PBEsol": 291.98}, {"member": "aniline", "note": "1s of C in aniline, bonded to 2 C and N", "r²SCAN": 291.95, "HSE06": 292.06, "PBEsol": 291.95}], "agreement": {"margin": 0.1, "all methods": {"on_each_member's_sign": {"agree": 2, "disagree": 0}, "on_each_pair's_order": {"agree": 0, "disagree": 0, "too_close_to_tell": 1}}, "HSE06 against r²SCAN": {"on_each_member's_sign": {"agree": 2, "disagree": 0}, "on_each_pair's_order": {"agree": 0, "disagree": 0, "too_close_to_tell": 1}, "mean_difference": 0.065, "mean_absolute_difference_as_percent_of_the_mean_size": 0.0, "mean_absolute_difference_in_changes_between_members_as_percent_of_their_mean_size": 90.0}, "PBEsol against r²SCAN": {"on_each_member's_sign": {"agree": 2, "disagree": 0}, "on_each_pair's_order": {"agree": 0, "disagree": 0, "too_close_to_tell": 1}, "mean_difference": -0.035, "mean_absolute_difference_as_percent_of_the_mean_size": 0.0, "mean_absolute_difference_in_changes_between_members_as_percent_of_their_mean_size": 70.0}}}]}